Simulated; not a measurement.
{"series": "Co(iPr-dad)* → Co* + iPr-dad* (iPr-dad is 1,4-diisopropyl-1,4-diazabutadiene, C8H16N2), on the clean faces of conductors", "what_changes": "the face", "about": "These values are gathered from the members' own records, and the series may have further members that aren't given here. A pair of members is compared in the methods that have both. The methods disagree on it if two put it in opposite orders, each by more than any stated margin, and it's otherwise too close to tell if one is within that margin. Signs are counted likewise. A percentage is null where the mean size is within the margin. Agreement between methods doesn't show that they're right.", "quantities": [{"quantity": "the reaction's energy, in eV", "methods_and_checks": ["Plane-wave PAW DFT. rev-vdW-DF2 made the structures and vibrations, from starts that learned potentials proposed, and r²SCAN+rVV10, optB88-vdW and RPBE are single points on those structures. optB88-vdW is close kin to rev-vdW-DF2, so their agreement shows little, and RPBE has no dispersion, so it binds large fragments too weakly. A star marks what is adsorbed. Each fragment is alone in its cell on a clean face, where a film that grows is crowded and rough. Energies are electronic, with no zero-point energy unless they say so. Against 9 binding energies of H, O and small molecules on Ru, Rh and Ir, derived from measurements, the mean absolute error was 0.33 eV (29% of the mean size) in rev-vdW-DF2, 0.49 (43%) in r²SCAN+rVV10, 0.33 (29%) in optB88-vdW and 0.29 (25%) in RPBE. In rev-vdW-DF2, all of them were too strong. RPBE's error is mostly that of NH₃ and two alkanes, which it binds too weakly or not at all. In rev-vdW-DF2, 7 differences between them of over 0.2 eV (0.61 on average) were 25% off, and 100% had the right sign. So rev-vdW-DF2 missed our pass mark (0.2 eV and 25%, with differences under 50% off and 85% right in sign). Trends between faces are barely tested. No measured case had a halogen, a precursor or a large ligand, or was on Mo or a compound. In all 26 whole reactions that were checked against tabulated enthalpies (of metal halides, carbonyls and RuO₄), all four methods put the way from the gaseous precursor to the film too far uphill, by a mean 1.6 to 1.9 eV a molecule (47% to 57% of the mean size). Their spread doesn't show this error, and how it's shared among the steps is unknown."], "members": [{"member": "CoAl(110)", "note": "Co(iPr-dad)* has a moment, but r²SCAN+rVV10 would make the whole slab a magnet. So that method ran without spin, and its energy includes rev-vdW-DF2's change with spin, of -0.13 eV. Co* has a moment, but r²SCAN+rVV10 would make the whole slab a magnet. So that method ran without spin, and its energy includes rev-vdW-DF2's change with spin, of -0.68 eV. Co* has a moment in RPBE that differs from rev-vdW-DF2's by over 2 μB, so that energy may include the slab's own magnetism. Co* had the program's warning on its electronic state: unconfirmed state.", "rev-vdW-DF2": -0.46, "optB88-vdW": -0.49, "RPBE": -0.55}, {"member": "CoSi(100)", "note": "Co(iPr-dad)* has a moment, but r²SCAN+rVV10 would make the whole slab a magnet. So that method ran without spin, and its energy includes rev-vdW-DF2's change with spin, of -0.02 eV. Co* has a moment, but r²SCAN+rVV10 would make the whole slab a magnet. So that method ran without spin, and its energy includes rev-vdW-DF2's change with spin, of -0.08 eV. iPr-dad* has a moment, but r²SCAN+rVV10 would make the whole slab a magnet. So that method ran without spin, and its energy includes rev-vdW-DF2's change with spin, of -0.00 eV.", "rev-vdW-DF2": 0.78, "r²SCAN+rVV10": 0.83, "optB88-vdW": 0.86, "RPBE": 0.81}, {"member": "CoSi₂(110)", "rev-vdW-DF2": -0.3, "r²SCAN+rVV10": -0.36, "optB88-vdW": -0.29}, {"member": "CoSi₂(111)", "rev-vdW-DF2": 0.09, "r²SCAN+rVV10": -0.29, "optB88-vdW": 0.16, "RPBE": 0.28}]}, {"quantity": "the barrier, as the rise from the reactants to the highest of them, the top and the products, in eV", "methods_and_checks": ["Plane-wave PAW DFT. rev-vdW-DF2 made the structures and vibrations, from starts that learned potentials proposed, and r²SCAN+rVV10, optB88-vdW and RPBE are single points on those structures. optB88-vdW is close kin to rev-vdW-DF2, so their agreement shows little, and RPBE has no dispersion, so it binds large fragments too weakly. A star marks what is adsorbed. Each fragment is alone in its cell on a clean face, where a film that grows is crowded and rough. Energies are electronic, with no zero-point energy unless they say so. Against 15 barriers of small molecules on Ru, Rh, Ir and NiAl, derived from measurements (three are those of functionals that match molecular beams, one of them RPBE), the mean absolute error was 0.41 eV (46% of the mean size) in rev-vdW-DF2, 0.50 (55%) in r²SCAN+rVV10, 0.35 (39%) in optB88-vdW and 0.16 (18%) in RPBE. On average rev-vdW-DF2 put the 7 from the gas 0.56 eV (77%) too low, the 5 splittings on the surface 0.29 eV (31%) too low and the 3 recombinations 0.28 eV (22%) too high. In rev-vdW-DF2, 29 differences between them of over 0.2 eV (0.87 on average) were 58% off, and 86% had the right sign. So rev-vdW-DF2 missed our pass mark (0.2 eV and 25%, with differences under 50% off and 85% right in sign). RPBE met it. Trends between faces are barely tested. No measured case had a halogen, a precursor or a large ligand, or was on Mo or a silicide. In all 26 whole reactions that were checked against tabulated enthalpies (of metal halides, carbonyls and RuO₄), all four methods put the way from the gaseous precursor to the film too far uphill, by a mean 1.6 to 1.9 eV a molecule (47% to 57% of the mean size). Their spread doesn't show this error, and how it's shared among the steps is unknown."], "members": [{"member": "CoAl(110)", "note": "Co(iPr-dad)* has a moment, but r²SCAN+rVV10 would make the whole slab a magnet. So that method ran without spin, and its energy includes rev-vdW-DF2's change with spin, of -0.13 eV. Co* has a moment, but r²SCAN+rVV10 would make the whole slab a magnet. So that method ran without spin, and its energy includes rev-vdW-DF2's change with spin, of -0.68 eV. Co* has a moment in RPBE that differs from rev-vdW-DF2's by over 2 μB, so that energy may include the slab's own magnetism. Co* had the program's warning on its electronic state: unconfirmed state. The top has a moment, but r²SCAN+rVV10 would make the whole slab a magnet. So that method ran without spin, and its energy includes rev-vdW-DF2's change with spin, of -0.46 eV. The top had the program's warning on its electronic state: unconfirmed state. ", "rev-vdW-DF2": 0.96, "optB88-vdW": 0.84, "RPBE": 0.85}, {"member": "CoSi(100)", "note": "Co(iPr-dad)* has a moment, but r²SCAN+rVV10 would make the whole slab a magnet. So that method ran without spin, and its energy includes rev-vdW-DF2's change with spin, of -0.02 eV. Co* has a moment, but r²SCAN+rVV10 would make the whole slab a magnet. So that method ran without spin, and its energy includes rev-vdW-DF2's change with spin, of -0.08 eV. iPr-dad* has a moment, but r²SCAN+rVV10 would make the whole slab a magnet. So that method ran without spin, and its energy includes rev-vdW-DF2's change with spin, of -0.00 eV. The top has a moment, but r²SCAN+rVV10 would make the whole slab a magnet. So that method ran without spin, and its energy includes rev-vdW-DF2's change with spin, of -0.10 eV. ", "rev-vdW-DF2": 1.78, "r²SCAN+rVV10": 2.03, "optB88-vdW": 1.78, "RPBE": 1.76}, {"member": "CoSi₂(110)", "note": "In DFT a rough band between a minimum of the reactants and one of the products showed no saddle above both, so the top is the highest minimum on it.", "rev-vdW-DF2": 0.5, "r²SCAN+rVV10": 0.62, "optB88-vdW": 0.47, "RPBE": 0.26}, {"member": "CoSi₂(111)", "note": "The reactants are still whole on both sides of this saddle, so it only changes how they're bound. On a rigid slab the saddle has no imaginary mode, so its lowest one is left out of the rates. The top moves an atom of the slab by 0.83 Å, so it doesn't simply lie on the face as that was cut. ", "rev-vdW-DF2": 1.36, "r²SCAN+rVV10": 1.67, "optB88-vdW": 1.29, "RPBE": 1.31}]}]}